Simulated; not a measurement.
{"formula": "Tm2Sn2O7", "space_group": "Fd-3m", "property": "infrared spectrum", "method": {"name": "r²SCAN, from the harmonic vibrations at Γ and the Born charges", "program": "our DFT code", "known_error": "In our tests of r²SCAN on 200 measured infrared and Raman lines of 41 crystals, half of the frequencies were within 1.6% and nine in ten within 7%, soft ones worst, but no intensity was compared with a measurement; none of those tests used our PAW files with 4f in the core."}, "notes": ["By symmetry, the optical modes are A1g + Eg + 4T2g, seen in Raman spectra alone; 7T1u, seen in infrared spectra alone; and 3A2u + 3Eu + 2T1g + 4T2u, seen in neither.", "Only a few kinds of bond are examined in naming a mode's motion, so it may also stretch others.", "The lines are at their harmonic, transverse frequencies. Stability away from Γ wasn't calculated. Intensities are areas, averaged over directions and for a mole of the formula as it's written. A relative one has the largest as 100, and is null where symmetry forbids the line. Only the main shares of the kinetic energy are given.", "The values leave out spin–orbit coupling.", "The remaining notes are on the crystal's structure and ground state.", "Tm is calculated as trivalent, with its 4f electrons held in the core, so their moment and levels are left out. Its PAW file is pslibrary's, regenerated with an added f projector that was set by agreement with VASP.", "Tm's empty 4f level may really lie below the conduction band, and narrow the gap.", "The gap in r²SCAN is usually too narrow, unless a real 4f level lies inside it.", "The ground state's values with spin–orbit coupling are our DFT code's without it, plus the changes that VASP finds in r²SCAN, since our DFT code can't add it with our PAW files that hold 4f electrons in the core."], "structure": {"origin_choice": 2, "cell": {"a": 10.298}, "sites": [["Tm", "16c", 0, 0, 0], ["Sn", "16d", 0.5, 0.5, 0.5], ["O", "8a", 0.125, 0.125, 0.125], ["O", "48f", 0.4096, 0.125, 0.125]], "relaxed_in": "r²SCAN", "starting_structure": "a calculated one from the Materials Project"}, "values": {"infrared_active_lines": 7, "strongest_line_cm-1": 343, "its_intensity_km_per_mol": 3829, "total_intensity_km_per_mol": 8032, "highest_polar_longitudinal_frequency_cm-1": 711, "lines": [{"frequency_cm-1": 57, "symmetry": "T2u", "relative_intensity": null, "raman_active": false, "kinetic_energy": "Tm 99%"}, {"frequency_cm-1": 95, "symmetry": "T1u", "relative_intensity": 12, "raman_active": false, "kinetic_energy": "Tm 46%, Sn 40%"}, {"frequency_cm-1": 97, "symmetry": "Eu", "relative_intensity": null, "raman_active": false, "kinetic_energy": "Tm 84%"}, {"frequency_cm-1": 126, "symmetry": "T1u", "relative_intensity": 1, "raman_active": false, "kinetic_energy": "Tm 91%"}, {"frequency_cm-1": 164, "symmetry": "Eu", "relative_intensity": null, "raman_active": false, "kinetic_energy": "Sn 44%, O 43%"}, {"frequency_cm-1": 166, "symmetry": "T2u", "relative_intensity": null, "raman_active": false, "kinetic_energy": "Sn 90%"}, {"frequency_cm-1": 205, "symmetry": "T1u", "relative_intensity": 38, "raman_active": false, "kinetic_energy": "Sn 65%, O 31%"}, {"frequency_cm-1": 224, "symmetry": "A2u", "relative_intensity": null, "raman_active": false, "kinetic_energy": "Tm 93%"}, {"frequency_cm-1": 237, "symmetry": "T1g", "relative_intensity": null, "raman_active": false, "kinetic_energy": "O 100%"}, {"frequency_cm-1": 279, "symmetry": "A2u", "relative_intensity": null, "raman_active": false, "kinetic_energy": "Sn 95%"}, {"frequency_cm-1": 291, "symmetry": "T1u", "relative_intensity": 0, "raman_active": false, "kinetic_energy": "O 88%"}, {"frequency_cm-1": 310, "symmetry": "T2g", "relative_intensity": null, "raman_active": true, "kinetic_energy": "O 100%"}, {"frequency_cm-1": 318, "symmetry": "T2u", "relative_intensity": null, "raman_active": false, "kinetic_energy": "O 95%"}, {"frequency_cm-1": 343, "symmetry": "T1u", "relative_intensity": 100, "raman_active": false, "kinetic_energy": "O 74%, Sn 23%"}, {"frequency_cm-1": 357, "symmetry": "Eg", "relative_intensity": null, "raman_active": true, "kinetic_energy": "O 100%"}, {"frequency_cm-1": 412, "symmetry": "T2g", "relative_intensity": null, "raman_active": true, "kinetic_energy": "O 100%"}, {"frequency_cm-1": 422, "symmetry": "Eu", "relative_intensity": null, "raman_active": false, "kinetic_energy": "O 55%, Sn 42%", "motion": "stretches Sn–O"}, {"frequency_cm-1": 442, "symmetry": "T1u", "relative_intensity": 17, "raman_active": false, "kinetic_energy": "O 80%, Sn 19%"}, {"frequency_cm-1": 461, "symmetry": "A2u", "relative_intensity": null, "raman_active": false, "kinetic_energy": "O 98%"}, {"frequency_cm-1": 497, "symmetry": "A1g", "relative_intensity": null, "raman_active": true, "kinetic_energy": "O 100%"}, {"frequency_cm-1": 538, "symmetry": "T2g", "relative_intensity": null, "raman_active": true, "kinetic_energy": "O 100%"}, {"frequency_cm-1": 577, "symmetry": "T1g", "relative_intensity": null, "raman_active": false, "kinetic_energy": "O 100%", "motion": "stretches Sn–O"}, {"frequency_cm-1": 639, "symmetry": "T1u", "relative_intensity": 41, "raman_active": false, "kinetic_energy": "O 95%", "motion": "stretches Sn–O"}, {"frequency_cm-1": 729, "symmetry": "T2u", "relative_intensity": null, "raman_active": false, "kinetic_energy": "O 95%", "motion": "stretches Sn–O"}, {"frequency_cm-1": 764, "symmetry": "T2g", "relative_intensity": null, "raman_active": true, "kinetic_energy": "O 100%", "motion": "stretches Sn–O"}]}, "ground_state": {"method": "r²SCAN", "program": "our DFT code", "energy_above_hull_meV_per_atom": 0, "magnetic_order_without_4f_moments": "none"}, "notes_on_the_results": {"notes": ["The Born charges, as means over directions and each element's atoms, are 3.87 for Tm, 4.08 for Sn and −2.27 for O. A flat surface's strongest phonon polariton, at which the permittivity is −1, lies at 690 cm⁻¹, and most of its motion is that of lines of higher frequency than the one at 343 cm⁻¹."]}, "run_times": {"this_property": ["Our DFT code, r²SCAN DFPT Γ-point phonons, permittivity and Born charges with their ground state (22 atoms, 4×4×4 k-mesh, 4×4×4 k-mesh for the field's response in a reduced basis): 11 min on 16 vCPUs (Intel Xeon Platinum 8259CL)."]}}